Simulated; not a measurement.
{"formula": "Gd1.5La0.5CuO4", "space_group": "I4/mmm", "property": "random alloy", "of": {"alloy": "(Gd1-xLax)2CuO4", "x": 0.25}, "method": {"name": "r²SCAN on a special quasirandom cell of 56 atoms, at 0 K and without the entropy of mixing; the gap is HSE06's without spin–orbit coupling, from that cell's highest filled level to its lowest empty one", "program": "The DFT code, and icet 4.0 for the arrangement", "known_error": "In our tests on nine magnetic oxides of copper, HSE06's gap was always wider than the measured one, by 1.4 eV on average."}, "notes": ["The gap is that of one small arrangement, whose outermost levels may lie on a few atoms, so it can differ in a larger cell.", "Without a U, r²SCAN's gap in a compound with moments on an open d shell can be several times too narrow, or missing.", "HSE06 can hold up the moments of an open d shell, and open a false gap in a compound that is really a metal, or make a real gap far too wide.", "r²SCAN can choose the wrong magnetic order for an end member, or give one to a crystal that really has none.", "The cell holds only 4 La atoms, so it is a rough stand-in for a random alloy.", "The distances are means over each shared site's 4 nearest atoms.", "Our list of phases has no other structure of this formula, so none was compared."], "structure": {"cell": {"a": 3.911, "c": 12.132}, "sites": [[{"Gd": 0.75, "La": 0.25}, "4e", 0, 0, 0.3494], ["Cu", "2a", 0, 0, 0], ["O", "4c", 0, 0.5, 0], ["O", "4d", 0, 0.5, 0.25]], "relaxed_in": "r²SCAN", "starting_structure": "one between the relaxed Gd2CuO4 and La2CuO4, both begun in the structure of Gd2CuO4, which is a calculated one from the Materials Project"}, "values": {"band_gap_eV": 2.5, "mixing_energy_meV_per_atom": 4.6, "interaction_parameter_eV_per_shared_site": 0.086, "formation_energy_eV_per_atom": -2.871, "net_spin_moment_μB_per_atom": 0.0, "mean_sizes_of_spin_moments_in_atomic_spheres_μB": {"Gd": 6.84, "Cu": 0.48}, "density_g_per_cm3": 7.75, "volume_Å3_per_atom": 13.25, "volume_above_vegards_law_percent": 0.8, "mean_nearest_neighbour_distances_Å": {"Gd–O": 2.28, "La–O": 2.37}}, "ground_state": {"method": "r²SCAN", "program": "dft", "energy_above_hull_meV_per_atom": 7}, "notes_on_the_results": {"notes": ["By a learned potential, Gd2CuO4 would distort in this structure and gain 7 meV per atom. Its energy and volume leave that out, while the alloy's cell was free to distort, so the mixing energy may be too low, and the departure from Vegard's law may be the distortion's.", "The cell's spins were started in the antiferromagnetic order that was found for Gd2CuO4. No other start was tried, so a lower state may exist, and a real alloy's spins may be disordered. The mixing energy is taken from each end member's own lowest state, which for La2CuO4 is antiferromagnetic.", "The structure is the supercell's average, in Gd2CuO4's symmetry, and the atoms lie up to 0.25 Å from its sites. A learned potential took the relaxation's first steps, and DFT finished it.", "The formation energy is relative to ferromagnetic hcp Gd, double hcp La, fcc Cu and O₂ molecules."]}, "run_times": {"this_property": ["r²SCAN single point, 18 runs: from 5 s (7 atoms, 288 k-points, light settings) to 19 s (7 atoms, 972 k-points, spin-polarised) on 4 vCPUs (AMD EPYC), summing to 3.5 min.", "r²SCAN single point, 6 runs (spin-polarised): from 6 s (14 atoms, 144 k-points, light settings) to 5.0 min (56 atoms, 72 k-points) on 16 vCPUs (AMD EPYC), summing to 5.9 min.", "r²SCAN relaxation, 5 runs (spin-polarised): from 9 s (7 atoms, 400 k-points, 6 steps) to 3.9 min (56 atoms, 36 k-points, 6 steps) on 16 vCPUs (AMD EPYC), summing to 4.8 min.", "r²SCAN relaxation, 2 runs (7 atoms, 400 k-points): 12 s (4 steps) and 16 s (6 steps) on 4 vCPUs (AMD EPYC).", "r²SCAN single point with band energies, 8 runs (spin-polarised): from 12 s (14 atoms, 200 k-points, bands at 51 k-points) to 8.1 min (56 atoms, 72 k-points, bands at 75 k-points) on 16 vCPUs (AMD EPYC), summing to 24 min.", "The learned potential PET-MAD, first guess at the structure, which DFT may not use (7 atoms): 11 s on 4 vCPUs (Intel Xeon).", "The learned potential PET-OMat, relaxations of the shaken end members, with the choice of their supercell (56 atoms): 35 s on 4 vCPUs (Intel Xeon).", "icet and the learned potential PET-OMat, search for a special quasirandom structure, and its relaxation to start DFT from (56 atoms): 36 s on 4 vCPUs (Intel Xeon).", "HSE06 single point (56 atoms, 8 k-points, spin-polarised): 2.2 min on 32 vCPUs (AMD EPYC).", "Together these used 11 vCPU-hours.", "Its runs, timed or not, include those on its pure end members."]}}